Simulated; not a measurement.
{"formula": "Cs3ClF2", "space_group": "P-3m1", "property": "orbital make-up of the electronic states", "method": {"name": "r²SCAN+rVV10, with Löwdin's projections of the states", "program": "our DFT code", "known_error": "In our tests on 61 crystals, our DFT code and VASP agreed within 0.05 eV on a centre and 1 point on a share nine times in ten, but another choice of orbitals often changes a share by 10 to 60% of itself, and typically moves a centre by 0.1 eV, or by 0.3 for an early metal's d and 0.7 for a metal's p."}, "notes": ["Our DFT code projects the states on free atoms' orbitals, made orthogonal by Löwdin's method, and our own script averages over energy, so counts and shares are approximate.", "A shell's centre is the mean energy of the middle 80% of its filled states, over all its element's atoms, and its marks are the means around their 10% and 90% points. Its count includes its share of the bonds, so a formally empty shell has one too.", "What a shell has below the lowest energy that is counted, as in the 2s bands of N, O and F, is left out, so its count can be short.", "Energies are from the valence-band top, and states are counted down to −12 eV, or −17 for Cs 5p. A shell may have gaps between its marks, so its centre is a mean and needn't be a level. Weight in a distant band can pull a mark far out, and the centre too.", "The shares of the highest filled and the lowest empty state are means over any states that are degenerate with them. Those within 0.3 eV can differ, since a flatter band nearby can outweigh that state.", "The empty d shell of Cs isn't projected on, so the other atoms' shares take in part of that weight.", "These states are calculated without spin–orbit coupling, which would split Cs 5p.", "The remaining notes are on the crystal's structure and ground state.", "The gap of a halide in r²SCAN+rVV10 is typically 25 to 35% too narrow, by our tests."], "caution": "Some of these results are doubtful; see the notes after them.", "structure": {"cell": {"a": 4.384, "c": 10.985}, "sites": [["Cs", "1a", 0, 0, 0], ["Cs", "2d", "1/3", "2/3", 0.2952], ["Cl", "1b", 0, 0, 0.5], ["F", "2d", "1/3", "2/3", 0.8523]], "relaxed_in": "r²SCAN+rVV10", "starting_structure": "a calculated one from the Open Quantum Materials Database"}, "values": {"filled_shells": {"Cs 5p": {"electrons_per_atom": 5.9, "centre_eV": -5.91, "lower_mark_eV": -6.4, "upper_mark_eV": -5.4}, "Cl 3p": {"electrons_per_atom": 5.8, "centre_eV": -0.23, "lower_mark_eV": -0.8, "upper_mark_eV": -0.1}, "F 2p": {"electrons_per_atom": 5.9, "centre_eV": -1.02, "lower_mark_eV": -1.5, "upper_mark_eV": -0.7}}, "shares_within_0.3_eV_of_the_valence_band_top_percent": {"Cl 3p": 88, "F 2p": 6, "the rest": 5}, "shares_within_0.3_eV_of_the_conduction_band_bottom_percent": {"the rest": 100}, "shares_of_the_highest_filled_state_percent": {"Cl 3p": 97, "F 2p": 2, "the rest": 2}, "shares_of_the_lowest_empty_state_percent": {"the rest": 100}}, "ground_state": {"method": "r²SCAN+rVV10", "program": "our DFT code", "energy_above_hull_meV_per_atom": 32, "magnetic_order": "none"}, "notes_on_the_results": {"notes": ["The highest energy at which Cs 5p holds most of the states is −5.44 eV, and the next band begins 4.10 eV above that.", "The rest of the states lies in shells that aren't named, such as most elements' outer s, or in no orbital, as between the atoms. At the conduction-band bottom it is so large that the named shells are a poor description. Most metals' empty p shells aren't projected on, so their neighbours' counts and shares take in part of that weight."]}, "run_times": {"this_property": ["Our DFT code, r²SCAN+rVV10 single point with density of states (6 atoms, 147 k-points, 1,125-point k-mesh for the density of states): 5 s on 16 vCPUs (AMD EPYC)."]}}